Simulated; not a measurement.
{"formula": "CsZn4(BO3)3", "space_group": "P2/c", "property": "orbital make-up of the electronic states", "method": {"name": "r²SCAN, with Löwdin's projections of the states", "program": "our DFT code", "known_error": "In our tests on 61 crystals, our DFT code and VASP agreed within 0.05 eV on a centre and 1 point on a share nine times in ten, but another choice of orbitals often changes a share by 10 to 60% of itself, and typically moves a centre by 0.1 eV, or by 0.3 for an early metal's d and 0.7 for a metal's p."}, "notes": ["Our DFT code projects the states on free atoms' orbitals, made orthogonal by Löwdin's method, and our own script averages over energy, so counts and shares are approximate.", "A shell's centre is the mean energy of the middle 80% of its filled states, over all its element's atoms, and its marks are the means around their 10% and 90% points. Its count includes its share of the bonds, so a formally empty shell has one too.", "What a shell has below the lowest energy that is counted, as in the 2s bands of N, O and F, is left out, so its count can be short.", "In our tests against measurement (in arXiv:1505.05245 and arXiv:2007.11150), r²SCAN put the d states of Zn and Cd 1.6 to 3.2 eV too high.", "Energies are from the valence-band top, and states are counted down to −12 eV, or −17 for Cs 5p and Zn 3d. A shell may have gaps between its marks, so its centre is a mean and needn't be a level. Weight in a distant band can pull a mark far out, and the centre too.", "The shares of the highest filled and the lowest empty state are means over any states that are degenerate with them. Those within 0.3 eV can differ, since a flatter band nearby can outweigh that state.", "The empty d shell of Cs isn't projected on, so the other atoms' shares take in part of that weight.", "These states are calculated without spin–orbit coupling, which would split Cs 5p.", "The remaining notes are on the crystal's structure and ground state.", "The gap in r²SCAN is typically 20 to 30% too narrow, by our tests."], "caution": "Some of these results are doubtful; see the notes after them.", "structure": {"cell": {"a": 6.859, "b": 5.015, "c": 12.951, "beta": 92.51}, "sites": [["Cs", "2e", 0, 0.24, 0.25], ["Zn", "4g", 0.212, 0.3333, 0.5609], ["Zn", "4g", 0.4867, 0.1468, 0.1263], ["B", "2f", 0.5, 0.6517, 0.25], ["B", "4g", 0.193, 0.1534, 0.958], ["O", "2f", 0.5, 0.3753, 0.25], ["O", "4g", 0.044, 0.2482, 0.8981], ["O", "4g", 0.271, 0.1017, 0.4426], ["O", "4g", 0.2769, 0.2981, 0.04], ["O", "4g", 0.4055, 0.2107, 0.6707]], "relaxed_in": "r²SCAN", "starting_structure": "a calculated one from the Materials Project"}, "values": {"filled_shells": {"Cs 5p": {"electrons_per_atom": 6.0, "centre_eV": -6.46, "lower_mark_eV": -6.9, "upper_mark_eV": -5.2}, "Zn 3d": {"electrons_per_atom": 9.9, "centre_eV": -4.44, "lower_mark_eV": -6.0, "upper_mark_eV": -2.3}, "B 2p": {"electrons_per_atom": 1.0, "centre_eV": -4.79, "lower_mark_eV": -6.6, "upper_mark_eV": -2.4}, "O 2p": {"electrons_per_atom": 5.2, "centre_eV": -3.32, "lower_mark_eV": -6.7, "upper_mark_eV": -0.7}}, "shares_within_0.3_eV_of_the_valence_band_top_percent": {"O 2p": 87, "Zn 3d": 11, "the rest": 2}, "shares_within_0.3_eV_of_the_conduction_band_bottom_percent": {"O 2p": 5, "B 2p": 1, "the rest": 94}, "shares_of_the_highest_filled_state_percent": {"O 2p": 87, "Zn 3d": 11, "the rest": 2}, "shares_of_the_lowest_empty_state_percent": {"O 2p": 3, "the rest": 96}}, "ground_state": {"method": "r²SCAN", "program": "our DFT code", "energy_above_hull_meV_per_atom": 2, "magnetic_order": "none"}, "notes_on_the_results": {"notes": ["The highest energy at which Cs 5p holds most of the states is −6.78 eV, with no empty range between that and the next filled states.", "The rest of the states lies in shells that aren't named, such as most elements' outer s, or in no orbital, as between the atoms. At the conduction-band bottom it is so large that the named shells are a poor description. Most metals' empty p shells aren't projected on, so their neighbours' counts and shares take in part of that weight."]}, "run_times": {"this_property": ["Our DFT code, r²SCAN single point with density of states (34 atoms, 60 k-points, 440-point k-mesh for the density of states): 66 s on 16 vCPUs (AMD EPYC)."]}}